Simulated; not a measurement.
{"formula": "Rb2Zn2Se2S", "space_group": "C2/m", "property": "spin–orbit splittings at the band edges", "method": {"name": "r²SCAN with spin–orbit coupling", "program": "dft", "known_error": "In our tests on 11 semiconductors with no atom heavier than tellurium, r²SCAN's split-off energies were typically 5% under the measured ones (in Carrier and Wei, arXiv:cond-mat/0403409), while its gaps are usually too narrow, and its spin splittings have had only one test against measurement (Sakano et al., arXiv:1205.3005)."}, "notes": ["The bands, and so the gap, were made self-consistent with spin–orbit coupling, with no atom moved.", "The crystal has an inversion, which with time reversal keeps every level twofold, so no band's spins are split.", "The remaining notes are on the crystal's structure and ground state.", "The gap in r²SCAN+rVV10 is typically 20 to 30% too narrow, by our tests."], "structure": {"cell": {"a": 13.281, "b": 4.105, "c": 8.185, "beta": 122.28}, "sites": [["Rb", "4i", 0.4359, 0, 0.6604], ["Zn", "4i", 0.1889, 0, 0.0676], ["Se", "4i", 0.1932, 0, 0.7591], ["S", "2a", 0, 0, 0]], "relaxed_in": "r²SCAN+rVV10", "starting_structure": "a calculated one from the Alexandria database"}, "values": {"r²SCAN_gap_without_the_coupling_eV": 2.26, "r²SCAN_gap_with_the_coupling_eV": 2.24, "valence_top_at": "Γ", "conduction_bottom_at": "Γ", "valence_spin_splitting_meV": 0, "valence_spin_splitting_coefficient_α_eV_Å": 0, "conduction_spin_splitting_meV": 0, "conduction_spin_splitting_coefficient_α_eV_Å": 0}, "ground_state": {"method": "r²SCAN+rVV10", "program": "dft", "energy_above_hull_meV_per_atom": 37, "magnetic_order": "none"}, "notes_on_the_results": {"notes": ["Without the coupling, neither edge is a threefold level that lies clear of the other bands, so no split-off energy is given."]}, "run_times": {"this_property": ["r²SCAN single point, 2 runs (7 atoms): 7 s (48 k-points) and 17 s (225 k-points) on 4 vCPUs (Intel Xeon).", "r²SCAN single point with band energies, 2 runs (7 atoms, 48 k-points): 8 s (bands at 11 k-points) and 15 s (bands at 105 k-points) on 4 vCPUs (Intel Xeon).", "r²SCAN+SOC single point with band energies (7 atoms, 48 k-points, with a search for the band edges over many further k-points): 12 s on 16 vCPUs (Intel Xeon).", "Together these used 6.3 vCPU-minutes."]}}